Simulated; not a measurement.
{"formula": "Ca3Al2Si3O12", "space_group": "Ia-3d", "property": "Bader charges", "method": {"name": "r²SCAN, with Bader's analysis of the density", "program": "our DFT code", "known_error": "In our tests on over 100 crystals, our DFT code's and VASP's mean charges of an element differed by 0.01 e in the median, and by about 0.3 e at most, in perchlorates, where our DFT code's match a calculation with all the electrons."}, "notes": ["A Bader charge is not an oxidation state: in a salt it's usually smaller, and in an alloy it also counts how the atoms share the space.", "Our own script averages the atoms' charges, and gives any maximum of the density on a bond between two like atoms of a non-metal or metalloid to those atoms.", "The remaining notes are on the crystal's structure and ground state.", "The gap in r²SCAN is typically 20 to 30% too narrow, by our tests."], "values": {"mean_charges_e": {"Ca": 1.6, "Al": 2.61, "Si": 3.31, "O": -1.66}, "mean_basin_volumes_Å3": {"Ca": 10.8, "Al": 3.2, "Si": 2.8, "O": 13.4}}, "structure": {"cell": {"a": 11.846}, "sites": [["Ca", "24c", 0.125, 0, 0.25], ["Al", "16a", 0, 0, 0], ["Si", "24d", 0.375, 0, 0.25], ["O", "96h", 0.0383, 0.0451, 0.6512]], "relaxed_in": "r²SCAN", "starting_structure": "a measured one from the Crystallography Open Database"}, "ground_state": {"method": "r²SCAN", "program": "our DFT code", "energy_above_hull_meV_per_atom": 0, "magnetic_order": "none"}, "run_times": {"this_property": ["Our DFT code, r²SCAN single point with Bader charges (80 atoms, 4×4×4 k-mesh): 35 s on 16 vCPUs (AMD EPYC)."]}}